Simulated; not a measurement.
{"formula": "Zr2MnIr3Si4", "space_group": "P-4m2", "property": "magnetic ground state among collinear orders", "method": {"name": "r²SCAN", "program": "dft", "known_error": "On metals of V to Ni other than oxides and halides in our tests, it told rightly whether a magnet has a net moment or is an antiferromagnet in 82 of 96, made strong magnets' net moments 14% too large on average, and gave moments to 13 of 22 that have no magnetic order. Its competing phases and elements may have used any of our builds. Put on one zero, their energies agreed within 0.13 meV per atom in nine of ten, but about one magnetic run in fifty ended in another state."}, "notes": ["The moments are spins alone, and a site's is that within a sphere whose radius is about 0.4 of its atom's shortest bond.", "The values with spin–orbit coupling rest on a further run, with no atom moved and the spins started along c. All the others leave it out.", "Plain r²SCAN's moments in the antiferromagnetic metals that we tested were about right where the measured ones are large, but 1 to 2 μB too high where those are about 2 μB or less. Plain r²SCAN also gives moments, small or large, to many metals that have no magnetic order."], "caution": "Some of these results are doubtful; see the notes after them.", "values": {"magnetic_order": "antiferromagnetic", "kind_of_order_is_decided_in_this_method": true, "net_moment_μB_per_formula_unit": 0.0, "site_moments_μB": {"Zr": [0.03, -0.03, 0.0], "Mn": [3.13, -3.13]}, "with_spin_orbit": {"sizes_of_spin_moments_μB": {"Mn": 3.12}}, "without_it_on_the_same_k_points": {"sizes_of_spin_moments_μB": {"Mn": 3.13}}, "list_of_orders": [{"order": "the ground state's order (spins opposed in half of the Mn–Mn pairs at 3.85 Å and none at 10.50 Å)", "energy_meV_per_magnetic_atom": -52}, {"order": "spins opposed in half of the Mn–Mn pairs at 3.85 Å and all at 10.50 Å", "energy_meV_per_magnetic_atom": -50}, {"order": "spins opposed in none of the Mn–Mn pairs at 3.85 Å and all at 10.50 Å", "energy_meV_per_magnetic_atom": -3.2}, {"order": "parallel spins", "energy_meV_per_magnetic_atom": 0}, {"order": "spins opposed in all of the Mn–Mn pairs at 3.85 Å and none at 10.50 Å", "energy_meV_per_magnetic_atom": 84}]}, "structure": {"cell": {"a": 3.861, "c": 10.484}, "sites": [["Zr", "2g", 0, 0.5, 0.234], ["Mn", "1a", 0, 0, 0], ["Ir", "1b", 0.5, 0.5, 0], ["Ir", "2g", 0, 0.5, 0.6345], ["Si", "1c", 0.5, 0.5, 0.5], ["Si", "1d", 0, 0, 0.5], ["Si", "2g", 0, 0.5, 0.8575]], "relaxed_in": "r²SCAN", "starting_structure": "a calculated one from the Alexandria database"}, "ground_state": {"method": "r²SCAN", "program": "dft", "energy_above_hull_meV_per_atom": 54}, "notes_on_the_results": {"notes": ["By their coarse meshes of k-points, the list's energies can be several meV off.", "Spins are opposed in half of the Mn–Mn pairs at 3.86 Å and in all at 5.46 Å. The spins form alternating (100) layers, 3.9 Å apart.", "This is the lowest state found from seven collinear starts. The list's distances and energies, per Mn, are from rougher runs with fewer k-points, on the structure relaxed from parallel spins. With the two compared states relaxed and with the full k-points, this state lies 53 meV per Mn below parallel spins. The list leaves out further states, from +89 up.", "In its magnetic order, a distortion strains the crystal by up to 0.4% and shifts atoms by up to 0.01 Å, which is averaged out in the structure that is given."]}}